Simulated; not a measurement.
{"formula": "Bi3MnS6", "space_group": "P2_1/m", "property": "refractive index and optical absorption", "method": {"name": "r²SCAN by independent particles, moved to HSE06's gap, without excitons, local fields, phonons or spin–orbit coupling", "program": "dft", "known_error": "We have no test on magnets, and in our tests on 54 other crystals with direct gaps over 1.2 eV, it missed the refractive index measured below the gap by 3% on average."}, "notes": ["In a magnet one shift for all transitions is crude, and those within an ion's own shell, which colour many such crystals, are missing. If p, d or f levels of Bi form a band edge, spin–orbit coupling mixes them, which can brighten a weak or forbidden transition, though not one that parity forbids.", "Spin–orbit coupling, which is left out, narrows the band gap by an estimated 0.05 eV, and may move the onsets by as much.", "The onsets share the error of HSE06's gap. In our tests on 44 magnetic insulators of 3d metals, HSE06 missed the measured gap, mostly an edge of absorption, by 0.7 eV on average, and was usually too wide.", "Coordinates of k are in the reciprocal axes of the conventional cell.", "The remaining notes are on the crystal's structure and ground state.", "r²SCAN can choose the wrong magnetic order, or give one to a crystal that really has none."], "caution": "Some of these results are doubtful; see the notes after them.", "values": {"refractive_index_at_long_wavelengths": 3.32, "electronic_permittivity": 11.0, "refractive_index_at_589_nm": 3.75, "refractive_index_at_589_nm_by_polarisation": {"nearly perpendicular to the bc plane": 3.48, "at 4° from c": 3.69, "along b": 4.07}, "birefringence_at_long_wavelengths": 0.351, "birefringence_at_589_nm": 0.591, "abbe_number": null, "onset_of_direct_absorption_at_1_per_μm_eV": 1.27, "onset_above_band_gap_eV": 0.22, "onset_of_direct_absorption_at_10_per_μm_eV": 1.55, "direct_absorption_at_589_nm_per_μm": 9.7, "efficiency_of_an_ideal_solar_cell_0.5_μm_thick_by_direct_absorption_percent": 25.8}, "structure": {"cell": {"a": 9.739, "b": 3.939, "c": 13.117, "beta": 100.57}, "sites": [["Bi", "2e", 0.1162, 0.25, 0.1189], ["Bi", "2e", 0.3745, 0.25, 0.8719], ["Bi", "2e", 0.654, 0.25, 0.4273], ["Mn", "2e", 0.0228, 0.25, 0.617], ["S", "2e", 0.1266, 0.25, 0.472], ["S", "2e", 0.4388, 0.25, 0.0938], ["S", "2e", 0.488, 0.25, 0.6798], ["S", "2e", 0.8242, 0.25, 0.3012], ["S", "2e", 0.8488, 0.25, 0.0406], ["S", "2e", 0.8823, 0.25, 0.7407]], "relaxed_in": "r²SCAN", "starting_structure": "a calculated one from the Alexandria database"}, "ground_state": {"method": "r²SCAN", "program": "dft", "energy_above_hull_meV_per_atom": 62, "magnetic_order": "antiferromagnetic"}, "notes_on_the_results": {"notes": ["Every transition is moved up by 0.51 eV, which makes the least direct gap 1.15 eV, as in HSE06. The band gap in HSE06 is 1.05 eV, and without phonons nothing is absorbed between the two.", "The transition across r²SCAN's least direct gap, at a point near k = (0.41, 0, −0.12), is forbidden or nearly so: its Kane energy 2|p|²/m is under 0.01 eV. The first transition at that point whose mean Kane energy is 1 eV or more lies 1.22 eV higher.", "The polarisations' onsets lie close together: their spread, from where one reaches 1 per μm to where all do, is 0.03 eV.", "Up to 8 eV, the mean ε₂, smoothed by 0.1 eV, has a peak of 15 at 4.6 eV.", "Light of 589 nm lies above the direct gap, so the index there is the real part of a complex one, which we haven't tested and which can change fast with the wavelength. The mean index rises by 0.2766 from 656 to 486 nm, for an Abbe number of 10.0, which doesn't count, since the crystal absorbs at or near those wavelengths.", "Sunlight (AM1.5G) offers 45.5 mA/cm² above the band gap of 1.05 eV, of which a film 500 nm thick on a mirror, with no reflection at its front, absorbs 37.0 by direct transitions. With only the radiative loss of a perfect absorber with that gap, a film's efficiency would be 25.8%.", "The remaining notes are on the crystal's structure and ground state.", "Without a U, the gap in r²SCAN of a compound with moments on an open d shell can be several times too narrow."]}, "run_times": {"this_property": ["HSE06 single point with band energies, 2 runs (20 atoms, 18 k-points, bands at 11 k-points, spin-polarised): 1.8 to 1.9 min each on 16 vCPUs (AMD EPYC).", "PBEsol+U single point, 2 runs (20 atoms, 6 k-points, spin-polarised): 14 to 15 s each on 4 vCPUs (AMD EPYC).", "PBEsol+U search for the lowest filling of the orbitals (20 atoms, 6 k-points, spin-polarised, light settings): 28 s on 4 vCPUs (AMD EPYC).", "r²SCAN single point with independent-particle optics (20 atoms, 84 k-points, 42-point k-mesh for the optics, 197 bands, k·p interpolation between the k-points, spin-polarised): 97 s on 16 vCPUs (AMD EPYC).", "r²SCAN single point with independent-particle optics (20 atoms, 84 k-points, 1 k-point for the optics, 40 empty bands, spin-polarised): 1.8 min on 16 vCPUs (AMD EPYC).", "Together these used 1.9 vCPU-hours."]}}